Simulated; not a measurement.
{"material": "amorphous SiO₂/largely crystalline HfO₂ with an oxide layer of 75% Ga and 25% Pr", "family": "dipole layers between amorphous silica and largely crystalline hafnia", "design": {"dopant": "Ga", "codopant": "Pr", "share": 25}, "added_cations_1e14_per_cm2": {"Ga": 5.44, "Pr": 1.81}, "method": "Learned potentials made this structure. NEP89 quenched the two films, and PET-MAD relaxed them, and then, with every mass set to 25 u, melted the middle of the stack at 5000 K, held it at 3200 K for 4.5 ps, cooled it to 1400 K in 9 ps and then to 100 K, and relaxed it. r²SCAN in our DFT code at 500 eV (PAW, Γ point, dipole correction) then relaxed it for up to 12 steps, towards 0.12 eV/Å. Atoms tagged 0 stayed where the potentials put them, and those tagged 2 moved as one body. The undoped stacks' and crystalline oxides' values were calculated beforehand in our DFT code, with the same PAW files. A threshold shift is the vacuum step of a blank, which is the same stack with a layer of HfO₂, less this stack's. The learned potential is poor for open 4f shells, so it melted La in place of Pr, and only the DFT relaxation tells the two apart. There Pr is trivalent, with its 4f electrons held in the core, so their levels are left out of the gap.", "check_against_measurements": "This method missed its check: for six elements, differences between mean shifts were 0.32 V off, where 0.25 was allowed and predicting no change gives 0.44. That supports a large change's direction, and not its size. The other quantities are unchecked. No measured shift was compared for Ga. No measured shift was compared for Pr.", "limits": "There is no silicon channel, gate metal or fixed charge, and the layer was put at the interface by hand. The potentials have no explicit long-range electrostatics. PET-MAD's energies favour large dipoles more than r²SCAN's do, so it probably exaggerates differences between layers. The slab's free faces can set its gap. The melt's height is fixed by an assumed volume for each oxide, which the added thickness mostly repeats.", "note": "This is one small glass. Its step scatters from glass to glass by 0.6 to 1.2 V, depending on the layer, so only the mean of many is a prediction. A state's shares are as our DFT code divides it among the atoms, and another division would give other shares.", "caution": "Some of these results are doubtful; see the notes after them.", "zero_of_the_shifts": "The blank only adds HfO₂ to HfO₂, which should shift nothing, yet its vacuum step lies 0.26 ± 0.05 V from that of the stack with no layer, for an unknown cause. So the zero of these shifts is unsure by about that much, and those from the blank were mostly more negative than the measured ones. This layer's mean shift is negative from the blank and positive from the stack with no layer, so the calculation doesn't show which way it moves a threshold.", "threshold_shift_of_all_cells_V": {"mean": -0.034, "standard_error": 0.068, "cells": 127, "mean_from_the_stack_with_no_layer": 0.227}, "r2SCAN": {"vacuum_step_hafnia_less_silica_eV": -1.684, "slab_gap_eV": 4.249, "highest_filled_state_shares": {"O": 0.95, "Si": 0.0, "Hf": 0.03, "Pr": 0.0, "Ga": 0.01}, "lowest_empty_state_shares": {"O": 0.55, "Si": 0.01, "Hf": 0.17, "Pr": 0.02, "Ga": 0.25}, "threshold_shift_V": 0.668, "largest_force_left_eV_per_angstrom": 0.108, "dopants": {"Ga": {"effective_coordination_number": 3.98, "oxygen_bond_angstrom": 1.87, "share_of_its_oxygens_on_Si": 0.25, "share_of_its_oxygens_on_Hf": 0.6}, "Pr": {"effective_coordination_number": 5.13, "oxygen_bond_angstrom": 2.376, "share_of_its_oxygens_on_Si": 0.2, "share_of_its_oxygens_on_Hf": 0.6}}, "Si_O_Si_bridges": 45, "oxygens_on_one_Si": 6, "O_O_bonds": 0}, "structure_from_the_learned_potentials": {"cell_angstrom": [10.5, 10.5, 29.0], "elements": "O Si O O O Si Si Si Si O O Si O O O O Si O O O O O O Si O Si O O O O O Si O O O O Si O O Si O O Si O Si Si O O O Si Si Si Si O Si Si O Si O O O Si Si O O O O O O O O O O Hf O O O Hf Hf Hf O O O Hf O O O O Hf Hf Hf Hf O Hf Hf O O O O O Hf Hf O O O Hf Hf Hf O O O O O O O Hf O O O O O O O Hf O O Hf Hf Hf O O Hf O O O O Hf O O O O O O Hf O Pr O Pr O O Ga O Ga O O O Ga O Ga O O O Ga Ga", "tags": "10011101111111000001100011010111011110101011100001010001110100000111000122221112212121111111212211222121222122221112111221121212211122112211221211111111111111111111", "positions_angstrom": [[3.503, 5.456, 10.893], [4.524, 10.298, 5.897], [1.972, 4.996, 6.443], [3.323, 10.447, 9.953], [1.785, 3.447, 10.5], [4.033, 2.508, 12.209], [3.104, 3.962, 7.014], [0.21, 8.633, 12.18], [6.422, 7.889, 10.34], [1.164, 9.18, 9.419], [7.517, 3.191, 13.07], [1.421, 2.24, 11.563], [1.707, 9.294, 11.92], [7.372, 4.354, 10.81], [4.598, 0.019, 7.535], [3.506, 0.895, 5.234], [0.924, 6.164, 6.908], [7.426, 4.479, 6.29], [9.435, 8.549, 8.607], [3.3, 6.421, 13.289], [7.678, 8.817, 10.706], [1.912, 10.171, 6.839], [0.801, 6.593, 8.478], [9.848, 1.529, 6.242], [9.632, 9.85, 12.074], [7.055, 4.55, 12.365], [3.828, 8.836, 5.673], [7.352, 0.792, 11.794], [4.62, 3.964, 6.346], [5.276, 1.861, 12.931], [2.779, 1.512, 12.188], [0.217, 7.868, 9.354], [3.237, 8.404, 8.192], [3.283, 3.816, 13.046], [3.593, 4.069, 17.962], [5.8, 7.024, 14.427], [1.824, 10.153, 10.517], [7.57, 10.186, 7.49], [5.471, 4.811, 12.585], [2.565, 8.672, 6.717], [0.624, 2.759, 12.87], [9.697, 3.078, 6.648], [6.897, 1.69, 13.053], [5.918, 7.45, 11.836], [6.828, 7.213, 13.197], [2.15, 1.126, 6.117], [9.974, 0.565, 7.555], [9.91, 5.659, 6.524], [6.497, 2.114, 6.878], [3.21, 4.112, 10.036], [7.138, 0.727, 6.307], [8.341, 10.211, 11.159], [8.919, 4.444, 6.996], [8.658, 4.427, 8.615], [4.135, 9.626, 8.82], [7.27, 4.965, 9.342], [5.36, 8.829, 9.557], [3.935, 5.284, 12.453], [6.092, 4.233, 8.492], [0.913, 0.999, 10.65], [2.488, 2.455, 7.013], [8.942, 10.105, 8.373], [6.124, 3.7, 6.949], [1.508, 7.546, 6.234], [8.492, 1.073, 5.462], [6.92, 6.572, 9.486], [8.796, 0.377, 9.768], [10.455, 7.539, 10.954], [3.309, 4.565, 8.479], [6.03, 0.002, 5.361], [0.724, 1.404, 5.384], [4.306, 3.038, 10.678], [3.61, 2.73, 21.948], [5.36, 3.847, 22.229], [0.114, 5.257, 21.747], [5.354, 5.218, 23.698], [0.226, 7.349, 18.9], [7.282, 0.314, 19.665], [7.028, 5.304, 19.602], [7.113, 1.264, 23.339], [7.111, 0.007, 21.757], [7.229, 1.749, 18.135], [1.859, 10.467, 23.711], [5.379, 2.73, 18.157], [7.108, 7.981, 21.94], [5.365, 1.358, 19.667], [0.815, 5.297, 14.74], [0.242, 8.159, 13.737], [1.798, 8.398, 18.182], [3.563, 0.385, 19.709], [10.409, 5.529, 19.633], [8.988, 2.918, 18.127], [3.599, 5.258, 21.748], [7.347, 0.631, 16.27], [8.864, 3.845, 22.232], [8.857, 5.22, 23.699], [1.989, 1.512, 20.107], [3.081, 7.055, 19.048], [8.866, 10.468, 23.709], [5.361, 10.468, 23.712], [5.358, 9.098, 22.239], [3.607, 5.22, 19.635], [3.607, 0.006, 21.755], [3.616, 9.565, 18.126], [0.113, 2.73, 21.95], [3.604, 6.509, 23.333], [1.861, 3.848, 22.236], [0.348, 0.517, 19.678], [0.112, 0.008, 21.751], [0.107, 7.982, 21.943], [5.364, 2.41, 23.759], [1.853, 7.661, 23.762], [8.877, 4.143, 20.038], [8.963, 2.037, 16.352], [5.433, 1.696, 16.389], [3.612, 1.261, 23.339], [9.03, 9.874, 15.753], [8.495, 6.642, 19.487], [5.451, 9.332, 20.053], [1.863, 2.41, 23.766], [5.358, 7.658, 23.761], [10.196, 4.77, 17.722], [5.38, 6.439, 19.757], [7.106, 6.511, 23.328], [9.242, 7.201, 16.301], [7.103, 5.256, 21.743], [4.965, 7.98, 18.573], [8.859, 9.098, 22.235], [0.113, 1.259, 23.339], [9.049, 1.478, 19.691], [1.861, 9.423, 20.09], [8.792, 8.204, 18.237], [7.115, 2.732, 21.945], [8.854, 7.66, 23.76], [7.84, 8.381, 13.601], [1.72, 4.578, 20.005], [1.856, 9.098, 22.236], [3.606, 7.981, 21.949], [0.317, 9.86, 17.954], [5.305, 3.976, 20.063], [1.857, 5.218, 23.71], [8.862, 2.411, 23.766], [8.845, 9.346, 20.07], [0.107, 6.512, 23.333], [7.578, 9.823, 17.96], [2.77, 7.912, 14.763], [4.254, 7.497, 16.68], [0.413, 0.75, 15.865], [5.707, 9.726, 16.005], [7.33, 0.947, 14.352], [1.496, 3.745, 14.187], [7.752, 5.872, 12.967], [5.928, 7.885, 15.986], [0.519, 2.147, 18.077], [2.614, 10.194, 15.614], [1.436, 7.308, 16.544], [2.182, 2.876, 17.525], [1.836, 2.738, 15.689], [0.145, 5.945, 16.282], [6.782, 7.465, 17.629], [7.022, 4.166, 17.984], [3.443, 1.532, 17.882], [9.193, 8.33, 14.799], [4.132, 0.274, 16.458]]}, "structure_after_r2SCAN": {"cell_angstrom": [10.5, 10.5, 29.0], "elements": "O Si O O O Si Si Si Si O O Si O O O O Si O O O O O O Si O Si O O O O O Si O O O O Si O O Si O O Si O Si Si O O O Si Si Si Si O Si Si O Si O O O Si Si O O O O O O O O O O Hf O O O Hf Hf Hf O O O Hf O O O O Hf Hf Hf Hf O Hf Hf O O O O O Hf Hf O O O Hf Hf Hf O O O O O O O Hf O O O O O O O Hf O O Hf Hf Hf O O Hf O O O O Hf O O O O O O Hf O Pr O Pr O O Ga O Ga O O O Ga O Ga O O O Ga Ga", "tags": "10011101111111000001100011010111011110101011100001010001110100000111000122221112212121111111212211222121222122221112111221121212211122112211221211111111111111111111", "positions_angstrom": [[3.495, 5.469, 10.889], [4.524, 10.298, 5.897], [1.972, 4.996, 6.443], [3.314, 10.47, 9.93], [1.741, 3.493, 10.455], [3.955, 2.525, 12.192], [3.104, 3.962, 7.014], [0.201, 8.681, 12.16], [6.426, 7.865, 10.316], [1.159, 9.195, 9.399], [7.458, 3.113, 13.052], [1.345, 2.284, 11.496], [1.678, 9.368, 11.899], [7.351, 4.332, 10.802], [4.598, 0.019, 7.535], [3.506, 0.895, 5.234], [0.924, 6.164, 6.908], [7.426, 4.479, 6.29], [9.435, 8.549, 8.607], [3.362, 6.483, 13.266], [7.675, 8.805, 10.665], [1.912, 10.171, 6.839], [0.801, 6.593, 8.478], [9.848, 1.529, 6.242], [9.597, 9.875, 12.058], [7.028, 4.491, 12.358], [3.828, 8.836, 5.673], [7.266, 0.76, 11.743], [4.62, 3.964, 6.346], [5.179, 1.83, 12.902], [2.685, 1.552, 12.162], [0.222, 7.878, 9.351], [3.237, 8.404, 8.192], [3.227, 3.844, 13.027], [3.522, 4.069, 17.9], [5.852, 6.968, 14.411], [1.806, 10.198, 10.48], [7.57, 10.186, 7.49], [5.446, 4.762, 12.576], [2.565, 8.672, 6.717], [0.535, 2.824, 12.785], [9.697, 3.078, 6.648], [6.794, 1.634, 13.011], [5.956, 7.378, 11.805], [6.857, 7.146, 13.169], [2.15, 1.126, 6.117], [9.974, 0.565, 7.555], [9.91, 5.659, 6.524], [6.497, 2.114, 6.878], [3.186, 4.136, 10.03], [7.138, 0.727, 6.307], [8.3, 10.207, 11.135], [8.919, 4.444, 6.996], [8.658, 4.427, 8.615], [4.135, 9.626, 8.82], [7.27, 4.955, 9.339], [5.345, 8.81, 9.562], [3.929, 5.302, 12.451], [6.092, 4.233, 8.492], [0.881, 1.038, 10.569], [2.488, 2.455, 7.013], [8.942, 10.105, 8.373], [6.124, 3.7, 6.949], [1.508, 7.546, 6.234], [8.492, 1.073, 5.462], [6.936, 6.562, 9.451], [8.781, 0.384, 9.76], [10.465, 7.566, 10.956], [3.309, 4.565, 8.479], [6.03, 0.002, 5.361], [0.724, 1.404, 5.384], [4.252, 3.038, 10.665], [3.532, 2.737, 21.894], [5.282, 3.853, 22.175], [0.036, 5.263, 21.693], [5.276, 5.224, 23.644], [0.166, 7.339, 18.891], [7.206, 0.311, 19.607], [6.956, 5.301, 19.543], [7.035, 1.27, 23.284], [7.033, 0.014, 21.703], [7.146, 1.748, 18.091], [1.781, 10.474, 23.656], [5.312, 2.73, 18.094], [7.03, 7.987, 21.886], [5.28, 1.357, 19.602], [0.78, 5.336, 14.686], [0.251, 8.212, 13.724], [1.721, 8.389, 18.162], [3.486, 0.388, 19.654], [10.335, 5.513, 19.584], [8.902, 2.91, 18.069], [3.521, 5.264, 21.693], [7.285, 0.616, 16.221], [8.786, 3.852, 22.178], [8.779, 5.227, 23.645], [1.912, 1.511, 20.067], [3.021, 7.056, 19.005], [8.788, 10.474, 23.655], [5.283, 10.475, 23.658], [5.28, 9.105, 22.185], [3.537, 5.218, 19.581], [3.53, 0.013, 21.701], [3.533, 9.555, 18.08], [0.035, 2.737, 21.896], [3.526, 6.515, 23.279], [1.783, 3.854, 22.182], [0.274, 0.523, 19.636], [0.034, 0.015, 21.697], [0.029, 7.989, 21.888], [5.286, 2.417, 23.704], [1.775, 7.668, 23.708], [8.798, 4.133, 19.985], [8.873, 2.032, 16.3], [5.362, 1.682, 16.344], [3.534, 1.268, 23.284], [8.973, 9.887, 15.682], [8.434, 6.62, 19.437], [5.371, 9.33, 19.998], [1.785, 2.417, 23.712], [5.281, 7.665, 23.706], [10.132, 4.759, 17.668], [5.308, 6.435, 19.689], [7.028, 6.518, 23.274], [9.19, 7.212, 16.264], [7.025, 5.263, 21.689], [4.893, 7.979, 18.513], [8.781, 9.105, 22.181], [0.035, 1.266, 23.285], [8.974, 1.475, 19.633], [1.777, 9.425, 20.041], [8.724, 8.188, 18.196], [7.037, 2.738, 21.891], [8.776, 7.667, 23.705], [7.872, 8.328, 13.512], [1.652, 4.567, 19.952], [1.779, 9.105, 22.182], [3.528, 7.988, 21.894], [0.237, 9.854, 17.908], [5.234, 3.972, 20.002], [1.779, 5.225, 23.655], [8.784, 2.418, 23.711], [8.759, 9.338, 20.028], [0.029, 6.519, 23.278], [7.535, 9.821, 17.912], [2.65, 7.896, 14.769], [4.184, 7.472, 16.613], [0.365, 0.738, 15.902], [5.636, 9.69, 16.019], [7.174, 0.84, 14.298], [1.418, 3.764, 14.12], [7.757, 5.786, 12.976], [5.867, 7.85, 15.944], [0.452, 2.122, 18.005], [2.538, 10.158, 15.577], [1.357, 7.275, 16.544], [2.112, 2.887, 17.451], [1.726, 2.751, 15.628], [0.072, 5.935, 16.235], [6.724, 7.452, 17.596], [6.957, 4.158, 17.928], [3.345, 1.521, 17.818], [9.167, 8.342, 14.758], [4.064, 0.26, 16.401]]}, "notes_on_the_results": {"known_limit": "Where our DFT code holds a lanthanide's 4f shell in the core, it uses pslibrary's PAW files with an added f projector. That projector was set by agreement with VASP, so a repeat in VASP isn't wholly independent. "}, "run_times": ["melt and quench of 2 cells with the learned potential PET-MAD, 64 runs (164 atoms): 2,189 to 5,315 s each on 4 vCPUs (AMD EPYC, Intel Xeon).", "r²SCAN relaxation in our DFT code, 127 runs (164 atoms): 112 to 1,288 s each on 16 vCPUs (AMD EPYC, Intel Xeon).", "HSE06 single point in our DFT code, 4 runs (164 atoms): 423 to 804 s each on 16 vCPUs (AMD EPYC, Intel Xeon).", "r²SCAN relaxation in our DFT code (164 atoms): 599 s on 16 vCPUs (AMD EPYC)."]}